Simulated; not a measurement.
{"formula": "LiCuMn2O6", "space_group": "Cm", "property": "electric field gradients and quadrupole couplings", "method": {"name": "r²SCAN+U (U = 3 eV on Cu and 1.7 eV on Mn)", "program": "dft", "known_error": "In our tests on 74 crystals, none a known magnet or with a U, 83 quadrupole couplings lay typically 10% from the measured ones, but small ones can be far off, and in four salts with nearly degenerate d orbitals Fe's Mössbauer splittings were mostly 1.6 to 3 times too large."}, "notes": ["The gradients are for atoms at rest. Vzz is the tensor's principal value of largest size. A coupling is the size of eQVzz/h, for the isotope's tabulated quadrupole moment Q (Stone, IAEA, INDC(NDS)-0833, 2021). A site's number counts its element's sites in the structure's order.", "The gradients are those of the magnetic state, whose order, uneven filling of the orbitals or slight distortion can give a site a gradient or an asymmetry that the structure's symmetry forbids. Where it makes a site's atoms differ, the largest is given. An NQR line leaves out the hyperfine field of that order, which would split it.", "The remaining notes are on the crystal's structure and ground state.", "In our tests on oxides, the gap in r²SCAN with a U missed measured ones by 0.5 eV on average, and was about as often too wide as too narrow.", "r²SCAN+U can choose the wrong magnetic order, or give one to a crystal that really has none."], "caution": "Some of these results are doubtful; see the notes after them.", "values": {"sites": {"Li": {"Vzz_1e21_V_per_m2": -0.092, "asymmetry": 0.84, "isotope": "7Li", "quadrupole_coupling_size_MHz": 0.089, "highest_NQR_line_MHz": 0.049}, "Cu": {"Vzz_1e21_V_per_m2": -14.8, "asymmetry": 0.28, "Vzz_axis": "at 85° to its shortest bond (to O)", "isotope": "63Cu", "quadrupole_coupling_size_MHz": 79.0, "highest_NQR_line_MHz": 40.0}, "Mn1": {"Vzz_1e21_V_per_m2": 4.79, "asymmetry": 0.21, "isotope": "55Mn", "quadrupole_coupling_size_MHz": 38.2, "highest_NQR_line_MHz": 11.4}, "Mn2": {"Vzz_1e21_V_per_m2": -0.71, "asymmetry": 0.43, "isotope": "55Mn", "quadrupole_coupling_size_MHz": 5.65, "highest_NQR_line_MHz": 1.64}, "O1": {"Vzz_1e21_V_per_m2": 4.21, "asymmetry": 0.71, "isotope": "17O", "quadrupole_coupling_size_MHz": 2.61, "highest_NQR_line_MHz": 0.724}, "O2": {"Vzz_1e21_V_per_m2": -5.75, "asymmetry": 0.81, "isotope": "17O", "quadrupole_coupling_size_MHz": 3.56, "highest_NQR_line_MHz": 0.971}, "O3": {"Vzz_1e21_V_per_m2": -7.88, "asymmetry": 0.46, "isotope": "17O", "quadrupole_coupling_size_MHz": 4.88, "highest_NQR_line_MHz": 1.41}, "O4": {"Vzz_1e21_V_per_m2": -2.32, "asymmetry": 0.45, "isotope": "17O", "quadrupole_coupling_size_MHz": 1.43, "highest_NQR_line_MHz": 0.415}, "O5": {"Vzz_1e21_V_per_m2": -7.95, "asymmetry": 0.11, "isotope": "17O", "quadrupole_coupling_size_MHz": 4.92, "highest_NQR_line_MHz": 1.47}, "O6": {"Vzz_1e21_V_per_m2": -8.51, "asymmetry": 0.09, "isotope": "17O", "quadrupole_coupling_size_MHz": 5.27, "highest_NQR_line_MHz": 1.58}}}, "structure": {"cell": {"a": 15.979, "b": 2.779, "c": 5.671, "beta": 106.85}, "sites": [["Li", "2a", 0, 0, 0], ["Cu", "2a", 0.2949, 0, 0.4508], ["Mn", "2a", 0.6192, 0, 0.4118], ["Mn", "2a", 0.9746, 0, 0.5123], ["O", "2a", 0.0979, 0, 0.6204], ["O", "2a", 0.1228, 0, 0.2028], ["O", "2a", 0.4654, 0, 0.7237], ["O", "2a", 0.4909, 0, 0.2929], ["O", "2a", 0.7408, 0, 0.563], ["O", "2a", 0.8516, 0, 0.348]], "relaxed_in": "r²SCAN+U (U = 3 eV on Cu and 1.7 eV on Mn)", "starting_structure": "a calculated one from the Alexandria database"}, "ground_state": {"method": "r²SCAN+U", "program": "dft", "energy_above_hull_meV_per_atom": 108, "magnetic_order": "antiferromagnetic"}, "notes_on_the_results": {"notes": ["By Löwdin's projections, Cu's d orbitals hold 9.18 electrons, and dxy + dx²−y² − (dxz + dyz)/2 − dz² is −0.70, with z along the axis of Vzz. These counts move charge from anions to cations, so they compare only between sites with like neighbours, and to about 0.03 electron. A positive imbalance makes Vzz more positive, but uneven p orbitals, which aren't counted, often outweigh it.", "Where the asymmetry is near 1, Vzz's sign and axis say little.", "The remaining notes are on the crystal's structure and ground state.", "The electrons with a U may settle in several states, and this is the lowest that a search found in this cell."]}, "run_times": {"this_property": ["r²SCAN+U single point with electric field gradients (20 atoms, 192 k-points, spin-polarised): 2.1 min on 16 vCPUs (Intel Xeon).", "r²SCAN+U single point (20 atoms, 192 k-points, spin-polarised): 2.9 min on 16 vCPUs (Intel Xeon).", "Together these used 80 vCPU-minutes."]}}